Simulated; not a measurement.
{"formula": "La3Ag2Zn", "space_group": "P4/mmm", "property": "magnetic ground state among collinear orders", "method": {"name": "r²SCAN", "program": "dft", "known_error": "On metals with no moment on V to Ni or in an f shell in our tests, it told rightly whether a magnet has a net moment or is an antiferromagnet in 4 of 7, gave moments to 7 of 18 that have no magnetic order, and made weak magnets' moments several times too large. Its competing phases and elements may have used any of our builds. Put on one zero, their energies agreed within 0.13 meV per atom in nine of ten, but about one magnetic run in fifty ended in another state."}, "values": {"magnetic_order": "none", "kind_of_order_is_decided_in_this_method": true, "net_moment_μB_per_formula_unit": 0.0}, "structure": {"cell": {"a": 3.804, "c": 11.31}, "sites": [["La", "1a", 0, 0, 0], ["La", "2g", 0, 0, 0.3414], ["Ag", "2h", 0.5, 0.5, 0.1702], ["Zn", "1d", 0.5, 0.5, 0.5]], "relaxed_in": "r²SCAN", "starting_structure": "a calculated one from the Alexandria database"}, "ground_state": {"method": "r²SCAN", "program": "dft", "energy_above_hull_meV_per_atom": 2}, "notes_on_the_results": {"notes": ["No lower state came from starting with parallel or opposed spins."]}}